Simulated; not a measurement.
{"material": "amorphous SiO₂/largely crystalline HfO₂ with an oxide layer of Eu", "family": "dipole layers between amorphous silica and largely crystalline hafnia", "design": {"dopant": "Eu", "codopant": null, "share": 50}, "added_cations_1e14_per_cm2": {"Eu": 7.26}, "method": "Learned potentials made this structure. NEP89 quenched the two films, and PET-MAD relaxed them, and then, with every mass set to 25 u, melted the middle of the stack at 5000 K, held it at 3200 K for 4.5 ps, cooled it to 1400 K in 9 ps and then to 100 K, and relaxed it. r²SCAN in VASP at 420 eV (PAW, Γ point, dipole correction) then relaxed it for up to 12 steps, towards 0.12 eV/Å. Atoms tagged 0 stayed where the potentials put them, and those tagged 2 moved as one body. A threshold shift is the vacuum step of a blank, which is the same stack with a layer of HfO₂, less this stack's. The learned potential is poor for open 4f shells, so it melted Y in place of Eu, and only the DFT relaxation tells the two apart. There Eu is trivalent, with its 4f electrons held in the core, so their levels are left out of the gap. Our DFT code has no PAW file of Eu, Gd or Yb with 4f in the core, so VASP calculated these cells. The undoped ones are our DFT code's.", "check_against_measurements": "This method missed its check: for six elements, differences between mean shifts were 0.32 V off, where 0.25 was allowed and predicting no change gives 0.44. That supports a large change's direction, and not its size. The other quantities are unchecked. No measured shift was compared for Eu.", "limits": "There is no silicon channel, gate metal or fixed charge, and the layer was put at the interface by hand. The potentials have no explicit long-range electrostatics. PET-MAD's energies favour large dipoles more than r²SCAN's do, so it probably exaggerates differences between layers. The slab's free faces can set its gap. The melt's height is fixed by an assumed volume for each oxide, which the added thickness mostly repeats.", "note": "This is one small glass. Its step scatters from glass to glass by 0.6 to 1.2 V, depending on the layer, so only the mean of many is a prediction. A state's shares are of its weight inside VASP's PAW spheres, and another division would give other shares.", "zero_of_the_shifts": "The blank only adds HfO₂ to HfO₂, which should shift nothing, yet its vacuum step lies 0.26 ± 0.05 V from that of the stack with no layer, for an unknown cause. So the zero of these shifts is unsure by about that much, and those from the blank were mostly more negative than the measured ones.", "threshold_shift_of_all_cells_V": {"mean": -0.406, "standard_error": 0.071, "cells": 128, "mean_from_the_stack_with_no_layer": -0.141}, "r2SCAN": {"vacuum_step_hafnia_less_silica_eV": -1.519, "slab_gap_eV": 3.489, "highest_filled_state_shares": {"O": 0.87, "Si": 0.0, "Hf": 0.03, "Eu": 0.09}, "lowest_empty_state_shares": {"O": 0.15, "Si": 0.0, "Hf": 0.85, "Eu": 0.0}, "threshold_shift_V": 0.417, "largest_force_left_eV_per_angstrom": 0.859, "dopants": {"Eu": {"effective_coordination_number": 5.2, "oxygen_bond_angstrom": 2.324, "share_of_its_oxygens_on_Si": 0.43, "share_of_its_oxygens_on_Hf": 0.6}}, "Si_O_Si_bridges": 42, "oxygens_on_one_Si": 12, "O_O_bonds": 0}, "structure_from_the_learned_potentials": {"cell_angstrom": [10.5, 10.5, 29.0], "elements": "O Si O Si O O Si Si O Si O Si O O O O Si O O O O Si Si O O O Si O O O O O Si O O O O Si O O O O Si O O Si Si Si O O O Si O O Si O O O O O O Si Si O O O O O Si Si Si Si O O O O O Hf O Hf O Hf O O O O Hf O O O Hf O O O Hf Hf O O O O O Hf O O O Hf O O O O O Hf Hf Hf Hf Hf Hf O O Hf O O O O Hf Hf O Hf O O Hf O Hf O O O O Hf Hf Hf O O O O Eu O O Eu O O O O Eu Eu Eu O Eu Eu O O Eu O O O", "tags": "11000111100000111010100001100110101010001001010000001100100111111111110012121112111122121221121111122122122212211212212221221212222211112212121111111111111111111111", "positions_angstrom": [[3.221, 9.837, 14.546], [6.164, 2.074, 13.906], [5.775, 4.204, 5.595], [0.482, 7.724, 6.239], [7.397, 4.171, 7.605], [3.129, 4.136, 10.066], [5.466, 9.959, 11.027], [0.486, 8.952, 11.875], [5.025, 1.024, 11.016], [7.151, 4.893, 6.158], [1.87, 5.605, 8.474], [2.647, 4.184, 8.484], [4.549, 8.046, 6.496], [10.038, 4.964, 7.47], [6.968, 2.417, 9.688], [7.521, 5.232, 10.121], [6.386, 6.372, 9.824], [0.224, 9.252, 5.694], [7.401, 7.68, 9.845], [6.677, 8.81, 7.609], [5.916, 9.233, 12.414], [1.114, 0.074, 6.147], [10.056, 5.0, 5.839], [2.691, 8.866, 8.4], [0.391, 0.531, 7.515], [8.53, 6.47, 12.208], [4.216, 4.734, 11.186], [0.072, 7.45, 7.814], [1.223, 1.496, 5.366], [10.129, 5.925, 9.966], [0.954, 8.245, 13.308], [8.544, 4.627, 5.334], [2.634, 9.444, 9.898], [0.797, 4.043, 5.358], [0.978, 2.642, 11.436], [3.434, 2.932, 5.65], [6.721, 10.057, 9.952], [5.918, 7.465, 7.128], [4.088, 4.281, 7.749], [10.306, 6.548, 5.356], [9.445, 8.858, 11.603], [8.363, 1.619, 7.7], [0.286, 5.98, 8.495], [9.277, 4.114, 11.722], [2.669, 10.062, 6.2], [6.102, 2.234, 11.048], [9.507, 0.617, 8.322], [7.537, 9.067, 8.955], [5.611, 6.534, 8.42], [2.092, 7.518, 6.187], [8.942, 9.605, 8.427], [4.738, 3.371, 6.552], [6.917, 1.9, 12.439], [10.036, 1.083, 9.832], [7.131, 2.637, 8.09], [1.788, 3.089, 7.612], [5.385, 3.619, 11.304], [5.706, 2.26, 7.323], [6.842, 6.506, 6.19], [3.664, 4.998, 12.64], [4.117, 9.205, 10.509], [0.847, 1.127, 10.826], [0.323, 2.543, 15.273], [5.114, 6.091, 10.789], [9.699, 10.266, 14.422], [1.533, 8.542, 10.694], [0.824, 0.093, 12.136], [2.131, 0.513, 9.992], [0.217, 3.681, 12.459], [8.896, 5.534, 10.939], [1.808, 2.898, 5.974], [3.081, 8.616, 6.834], [2.3, 2.485, 19.029], [1.964, 9.004, 23.662], [7.327, 8.059, 18.052], [5.464, 9.002, 23.658], [5.561, 5.322, 19.897], [1.232, 9.252, 18.077], [7.873, 8.605, 15.341], [3.715, 2.604, 23.224], [1.876, 0.075, 19.94], [3.708, 1.152, 19.483], [9.444, 2.326, 16.104], [4.531, 2.227, 13.96], [3.717, 4.074, 21.833], [7.217, 4.072, 21.842], [5.509, 4.198, 17.93], [1.973, 6.561, 23.606], [0.247, 0.446, 17.795], [0.214, 4.077, 21.845], [7.214, 2.6, 23.228], [8.763, 5.72, 15.595], [5.492, 0.058, 19.982], [8.964, 6.56, 23.613], [3.684, 6.543, 19.586], [0.289, 1.517, 19.445], [3.634, 5.232, 18.112], [6.57, 3.569, 14.407], [1.942, 5.335, 20.037], [1.968, 3.752, 23.654], [7.218, 1.347, 21.642], [5.599, 9.257, 18.07], [3.723, 6.602, 21.647], [0.207, 1.35, 21.647], [8.986, 5.769, 19.949], [5.467, 5.191, 22.13], [0.212, 9.322, 21.848], [7.217, 6.6, 21.651], [1.119, 8.65, 16.154], [3.713, 9.322, 21.841], [8.962, 3.751, 23.662], [0.321, 6.564, 19.471], [1.956, 4.081, 17.848], [3.716, 7.853, 23.234], [1.103, 9.892, 14.582], [0.214, 7.855, 23.241], [8.964, 5.192, 22.137], [10.249, 2.809, 13.761], [5.466, 1.308, 23.594], [7.215, 7.852, 23.238], [3.713, 1.347, 21.642], [8.921, 0.809, 19.913], [7.217, 9.319, 21.843], [5.466, 6.558, 23.607], [7.042, 6.942, 16.179], [0.213, 2.604, 23.232], [10.223, 8.327, 18.854], [5.466, 10.436, 22.124], [0.217, 6.603, 21.656], [8.962, 9.003, 23.666], [1.963, 10.439, 22.13], [5.462, 3.75, 23.654], [7.138, 6.691, 19.506], [3.112, 6.448, 14.904], [3.866, 3.202, 16.672], [0.032, 3.321, 18.672], [1.963, 1.312, 23.598], [8.963, 10.439, 22.131], [7.043, 1.47, 19.389], [1.968, 5.192, 22.132], [7.34, 3.018, 18.147], [8.961, 1.309, 23.605], [6.923, 0.25, 17.811], [5.134, 2.538, 19.231], [9.066, 4.228, 17.353], [0.58, 5.692, 17.687], [0.772, 5.039, 13.103], [3.791, 1.132, 15.681], [1.486, 1.373, 15.254], [3.836, 10.496, 17.778], [5.618, 5.328, 16.242], [5.242, 7.846, 19.481], [7.979, 4.984, 13.742], [4.473, 8.052, 14.302], [1.046, 6.347, 14.825], [6.522, 0.901, 14.953], [8.342, 0.222, 16.003], [4.361, 4.497, 14.656], [1.074, 3.879, 15.917], [7.28, 5.534, 17.921], [7.932, 8.511, 13.118], [6.473, 6.708, 14.129], [5.276, 8.277, 16.347], [2.262, 7.797, 19.092]]}, "structure_after_r2SCAN": {"cell_angstrom": [10.5, 10.5, 29.0], "elements": "O Si O Si O O Si Si O Si O Si O O O O Si O O O O Si Si O O O Si O O O O O Si O O O O Si O O O O Si O O Si Si Si O O O Si O O Si O O O O O O Si Si O O O O O Si Si Si Si O O O O O Hf O Hf O Hf O O O O Hf O O O Hf O O O Hf Hf O O O O O Hf O O O Hf O O O O O Hf Hf Hf Hf Hf Hf O O Hf O O O O Hf Hf O Hf O O Hf O Hf O O O O Hf Hf Hf O O O O Eu O O Eu O O O O Eu Eu Eu O Eu Eu O O Eu O O O", "tags": "11000111100000111010100001100110101010001001010000001100100111111111110012121112111122121221121111122122122212211212212221221212222211112212121111111111111111111111", "positions_angstrom": [[2.851, 9.416, 14.104], [6.072, 1.96, 13.931], [5.775, 4.204, 5.595], [0.482, 7.724, 6.239], [7.397, 4.171, 7.605], [3.101, 4.098, 10.062], [5.489, 10.098, 10.885], [0.322, 8.762, 11.608], [5.031, 1.166, 10.915], [7.151, 4.893, 6.158], [1.87, 5.605, 8.474], [2.647, 4.184, 8.484], [4.549, 8.046, 6.496], [10.038, 4.964, 7.47], [6.945, 2.575, 9.701], [7.44, 5.353, 10.326], [6.285, 6.438, 9.875], [0.224, 9.252, 5.694], [7.236, 7.77, 9.948], [6.677, 8.81, 7.609], [6.023, 9.432, 12.226], [1.114, 0.074, 6.147], [10.056, 5.0, 5.839], [2.691, 8.866, 8.4], [0.391, 0.531, 7.515], [8.728, 6.316, 12.367], [4.094, 4.8, 11.17], [0.072, 7.45, 7.814], [1.223, 1.496, 5.366], [10.109, 5.964, 9.951], [0.551, 7.98, 13.022], [8.544, 4.627, 5.334], [2.642, 9.404, 9.894], [0.797, 4.043, 5.358], [1.004, 2.49, 11.397], [3.434, 2.932, 5.65], [6.689, 10.204, 9.754], [5.918, 7.465, 7.128], [4.088, 4.281, 7.749], [10.306, 6.548, 5.356], [9.326, 8.764, 11.15], [8.363, 1.619, 7.7], [0.286, 5.98, 8.495], [9.28, 3.982, 11.48], [2.669, 10.062, 6.2], [6.073, 2.377, 11.053], [9.507, 0.617, 8.322], [7.537, 9.067, 8.955], [5.611, 6.534, 8.42], [2.092, 7.518, 6.187], [8.942, 9.605, 8.427], [4.738, 3.371, 6.552], [6.893, 2.169, 12.464], [9.987, 1.081, 9.82], [7.131, 2.637, 8.09], [1.788, 3.089, 7.612], [5.362, 3.789, 11.383], [5.706, 2.26, 7.323], [6.842, 6.506, 6.19], [3.422, 5.08, 12.581], [4.139, 9.289, 10.459], [0.792, 1.006, 10.794], [-0.018, 2.142, 14.997], [4.96, 6.172, 10.778], [9.358, 9.99, 14.147], [1.582, 8.416, 10.648], [0.656, -0.108, 12.022], [2.081, 0.438, 9.972], [0.087, 3.462, 12.336], [8.955, 5.51, 10.976], [1.808, 2.898, 5.974], [3.081, 8.616, 6.834], [1.424, 2.074, 18.621], [1.117, 8.592, 23.148], [6.586, 7.732, 17.755], [4.617, 8.59, 23.144], [4.731, 4.893, 19.442], [0.737, 8.958, 17.692], [7.623, 8.199, 15.191], [2.868, 2.192, 22.711], [1.083, -0.324, 19.488], [2.912, 0.814, 18.978], [9.087, 1.876, 15.748], [4.467, 2.086, 13.683], [2.87, 3.662, 21.32], [6.37, 3.661, 21.329], [4.792, 3.746, 17.346], [1.126, 6.149, 23.093], [-0.474, 0.042, 17.35], [-0.633, 3.665, 21.332], [6.367, 2.188, 22.715], [8.128, 5.463, 15.11], [4.658, -0.362, 19.509], [8.117, 6.148, 23.1], [2.901, 6.014, 19.057], [-0.551, 1.103, 18.99], [2.799, 4.618, 17.628], [6.597, 3.225, 14.793], [1.044, 4.954, 19.532], [1.121, 3.34, 23.14], [6.371, 0.936, 21.129], [4.838, 8.837, 17.708], [2.876, 6.19, 21.134], [-0.64, 0.939, 21.134], [8.151, 5.452, 19.496], [4.62, 4.779, 21.617], [-0.635, 8.91, 21.335], [6.37, 6.188, 21.138], [0.606, 8.403, 15.783], [2.866, 8.91, 21.328], [8.115, 3.339, 23.148], [-0.558, 6.33, 18.978], [0.937, 3.779, 17.707], [2.869, 7.441, 22.721], [0.827, 9.68, 14.242], [-0.633, 7.444, 22.728], [8.117, 4.78, 21.624], [9.994, 2.497, 13.484], [4.619, 0.896, 23.08], [6.368, 7.44, 22.725], [2.866, 0.935, 21.129], [8.082, 0.333, 19.397], [6.37, 8.908, 21.33], [4.619, 6.146, 23.094], [6.434, 6.681, 15.741], [-0.634, 2.192, 22.718], [9.578, 8.108, 18.381], [4.618, 10.024, 21.611], [-0.63, 6.191, 21.143], [8.115, 8.591, 23.152], [1.116, 10.027, 21.617], [4.615, 3.338, 23.141], [6.304, 6.229, 19.021], [2.2, 6.097, 14.837], [3.736, 2.504, 16.234], [-0.895, 2.92, 18.312], [1.116, 0.9, 23.085], [8.116, 10.028, 21.618], [6.202, 1.092, 18.934], [1.12, 4.781, 21.618], [6.584, 2.654, 17.792], [8.114, 0.897, 23.092], [6.009, -0.078, 17.318], [4.366, 2.152, 18.856], [8.19, 3.759, 16.664], [-0.4, 5.339, 17.242], [0.796, 4.672, 13.084], [4.0, 0.445, 15.224], [1.211, 1.06, 14.933], [2.96, 9.953, 17.414], [4.677, 5.112, 15.729], [4.388, 7.338, 18.95], [7.16, 4.793, 13.215], [3.704, 7.317, 13.934], [0.095, 6.22, 14.607], [6.303, 0.574, 14.702], [8.086, -0.262, 15.994], [3.095, 4.012, 14.566], [0.715, 3.461, 15.702], [6.484, 5.192, 17.354], [7.856, 8.488, 12.909], [5.98, 6.586, 13.746], [4.735, 8.133, 15.846], [1.498, 7.299, 18.554]]}, "run_times": ["melt and quench of 2 cells with the learned potential PET-MAD, 64 runs (164 atoms): 2,331 to 5,099 s each on 4 vCPUs (AMD EPYC, Intel Xeon).", "r²SCAN relaxation in VASP, 128 runs (164 atoms): 930 to 4,250 s each on 16 vCPUs (AMD EPYC, Intel Xeon).", "HSE06 single point in VASP, 4 runs (164 atoms): 1,273 to 1,551 s each on 16 vCPUs (AMD EPYC)."]}